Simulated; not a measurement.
{"formula": "GeS", "space_group": "Pnma", "property": "the electronic and static permittivities, Born charges and optical vibrations at Γ", "method": {"name": "the dielectric response, starting from the crystal as relaxed in revPBE+D3", "program": "our DFT code", "run_in": "revPBE+D3", "as_run": ["Our DFT code calculated the response to a field and the vibrations at Γ by perturbation theory in revPBE+D3, for the relaxed crystal. The k-mesh may be coarse for the vibrations. It wasn't refined further, since a small error in their forces would change the static permittivity by under 4%."], "by_quantity": ["birefringence: revPBE+D3, of the electrons alone, at long wavelengths; in size", "refractive index: revPBE+D3, of the electrons alone, at long wavelengths"], "in_general": "Perturbation theory gives the electronic permittivity and, except in most magnets, the Born charges. Where it can't take the ground state's functional, another stands in. Harmonic vibrations give the ions' part. Against measurements, r²SCAN's electronic permittivity was typically 5% off (HSE06's 2%), at worst 31% high or 66% low, and the top frequency 3%. Across 120 crystals, r²SCAN's static permittivity was typically 4% off below 20, and 21% above. Our DFT code gives the electrons' response and force constants. A repeat uses VASP. Our own scripts take slopes where runs give only forces or Berry phases, impose symmetry and sum rules, find the modes, and apply Gonze and Lee's formulas.", "caveats": ["In our tests r²SCAN's ε∞ was 7% above measurement in GaAs, but 29% in Cu₂O, whose band edge has d states."]}, "notes": ["Our DFT code calculated the response to a field and the vibrations at Γ by perturbation theory in revPBE+D3, for the relaxed crystal. The k-mesh may be coarse for the vibrations. It wasn't refined further, since a small error in their forces would change the static permittivity by under 4%."], "caution": "Some of these results are doubtful; see the notes after them.", "structure": {"cell": {"a": 10.692, "b": 3.688, "c": 4.366}, "sites": [["Ge", "4c", 0.1246, 0.25, 0.1368], ["S", "4c", 0.3493, 0.25, 1.0069]], "relaxed_in": "revPBE+D3", "starting_structure": "a measured one from the Crystallography Open Database"}, "values": {"electronic_permittivity": 12.02, "static_permittivity": 21.6, "refractive_index": 3.466, "birefringence": 0.115, "lowest_optical_vibration_at_Γ_in_cm⁻¹": 42, "highest_vibration_at_Γ_without_the_longitudinal_shift_in_cm⁻¹": 317, "highest_vibration_at_Γ_with_the_longitudinal_shift_in_cm⁻¹": 317}, "notes_on_the_results": {"notes": ["Electronic permittivity ε∞, with the ions held: 11.91 along a, 12.47 along b and 11.67 along c, with a mean of 12.02. Well below the gap and above the vibrations, the mean gives a refractive index of 3.466, and the birefringence is 0.115. Light that passes straight through the layers has indices of 3.416 and 3.531, which differ by 0.115. In revPBE+D3, whose gaps are usually too narrow, the least direct gap is only 1.32 eV, so the index and the figures that follow from it may be too large. In our tests r²SCAN's ε∞ was 7% above measurement in GaAs, but 29% in Cu₂O, whose band edge has d states.", "Born charges in e, as means over directions: Ge +2.83 (principal values +2.27, +3.09 and +3.14), S −2.83 (principal values −3.48, −3.14 and −1.88).", "Static permittivity, with the ions free and the cell held: 19.9 along a, 25.5 along b and 19.4 along c, with a mean of 21.6. For a field straight across the layers it is 19.9. Of the 9.58 that the ions add to the mean, 4.33 comes from the vibration at 198 cm⁻¹ (kinetic energy 69% S and 31% Ge), 2.04 from that at 237 cm⁻¹ (71% S and 29% Ge) and 1.78 from that at 256 cm⁻¹ (74% S and 26% Ge). The lowest vibration that adds 0.1 or more is at 105 cm⁻¹ (80% Ge and 20% S), and adds 0.38. The polar vibrations' mean frequency, weighted by what each adds and taken over inverse squares, is 186 cm⁻¹.", "Optical vibrations at Γ, without the longitudinal shift, run from 42 to 317 cm⁻¹, and number 21. The lowest one's kinetic energy is 73% Ge and 27% S, and the highest one's 74% S and 26% Ge. With the field that a long polar wave brings, the polar vibrations reach 310 cm⁻¹ at most, so the highest frequency is still the 317 of one that isn't polar."], "on_the_method": {"caveats": ["In revPBE+D3, whose gaps are usually too narrow, the least direct gap is only 1.32 eV, so the index and the figures that follow from it may be too large.", "D3's coefficients change steeply with this crystal's size, which may have given it a false cell, energy, modulus or magnetic order."]}}, "run_times": {"this_calculation": ["Our DFT code, revPBE+D3 DFPT Γ-point phonons, permittivity and Born charges with their ground state (8 atoms, 120 k-points, 288-point k-mesh for the field's response in a reduced basis): 75 s on 16 vCPUs (Intel Xeon)."]}}